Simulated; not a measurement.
{"formula": "Ba2MgAg4In3", "space_group": "P-4m2", "property": "Bader charges", "method": {"name": "r²SCAN, with Bader's analysis of the density", "program": "our DFT code", "known_error": "In our tests on over 100 crystals, our DFT code's and VASP's mean charges of an element differed by 0.01 e in the median, and by about 0.3 e at most, in perchlorates, where our DFT code's match a calculation with all the electrons."}, "notes": ["Sites are numbered by element in the order of the structure's list, and are given only where an element's atoms differ by 0.05 e or more.", "A Bader charge is not an oxidation state: in a salt it's usually smaller, and in an alloy it also counts how the atoms share the space.", "Our own script averages the atoms' charges, and gives any maximum of the density on a bond between two like atoms of a non-metal or metalloid to those atoms.", "Electrons between the atoms, as in an electride, count as an atom's unless the density has a maximum there."], "values": {"mean_charges_e": {"Ba": 1.27, "Mg": 1.3, "Ag": -0.89, "In": -0.1}, "charges_of_unlike_sites_e": {"Ag1": -0.56, "Ag2": -0.57, "Ag3": -1.21, "In1": -0.23, "In2": -0.04}, "mean_basin_volumes_Å3": {"Ba": 28.9, "Mg": 10.4, "Ag": 29.5, "In": 27.6}}, "structure": {"cell": {"a": 4.891, "c": 11.252}, "sites": [["Ba", "2g", 0, 0.5, 0.2573], ["Mg", "1a", 0, 0, 0], ["Ag", "1c", 0.5, 0.5, 0.5], ["Ag", "1d", 0, 0, 0.5], ["Ag", "2g", 0, 0.5, 0.8726], ["In", "1b", 0.5, 0.5, 0], ["In", "2g", 0, 0.5, 0.6226]], "relaxed_in": "r²SCAN", "starting_structure": "a calculated one from the Alexandria database"}, "ground_state": {"method": "r²SCAN", "program": "our DFT code", "energy_above_hull_meV_per_atom": 68, "magnetic_order": "none"}, "run_times": {"this_property": ["Our DFT code, r²SCAN single point with Bader charges (10 atoms, 294 k-points): 37 s on 4 vCPUs (AMD EPYC)."]}}